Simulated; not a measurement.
{"material": "amorphous Si₆₀Sr₄₀ oxide", "nominal_atomic_percent": {"O": 61.54, "Si": 23.08, "Sr": 15.38}, "how_its_cells_were_made": "The learned potential PET-MAD-S 1.6 cooled 6 melts of about 100 atoms (starting temperature 3800 to 4400 K) at 83 to 97 K/ps, with its pressure corrected to DFT's, to 45% of their starting temperature, and then to 300 K in a few ps. VASP, in r²SCAN+rVV10 without spin, then relaxed each glass's atoms and volume at 0 K. Springs kept the hot anions from pairing. So fast a quench leaves more disorder than a real glass has, and the composition may really crystallise or unmix.", "cell": "Number 6 of 6. One cell's values scatter about the glass's.", "atoms_in_the_cell": {"O": 61, "Si": 23, "Sr": 15}, "structure": {"method": "A learned potential's quench, last relaxed in r²SCAN+rVV10 by our DFT code.", "cubic_cell_side_angstrom": 11.316, "positions_angstrom": {"O": [[4.18, 9.65, 5.0], [0.16, 5.39, 4.4], [5.14, 1.57, 4.92], [8.97, 9.14, 5.75], [10.59, 3.82, 6.24], [3.09, 0.03, 1.09], [1.01, 10.55, 3.53], [3.72, 5.67, 1.97], [10.4, 7.68, 0.24], [10.37, 9.09, 2.38], [0.61, 1.54, 7.43], [6.39, 4.3, 8.82], [2.84, 1.24, 6.12], [7.34, 0.36, 11.2], [7.2, 8.41, 3.96], [6.2, 6.2, 2.98], [4.81, 2.53, 10.04], [9.0, 9.7, 10.7], [1.09, 3.04, 4.33], [11.02, 3.58, 1.99], [9.18, 2.82, 8.28], [8.56, 1.09, 6.42], [1.61, 8.02, 2.67], [10.67, 7.49, 6.98], [8.47, 10.87, 3.8], [9.24, 5.39, 7.91], [8.48, 2.34, 2.04], [1.17, 10.42, 6.51], [2.46, 0.13, 8.56], [8.08, 7.72, 1.61], [4.31, 9.1, 9.45], [0.26, 0.14, 0.64], [8.86, 0.28, 8.97], [2.26, 7.22, 6.29], [1.97, 1.72, 10.79], [9.06, 4.46, 3.42], [0.06, 9.3, 9.51], [1.7, 1.9, 2.13], [7.89, 3.97, 6.17], [0.35, 5.97, 8.86], [5.46, 3.62, 2.14], [4.27, 5.61, 5.98], [1.9, 4.6, 10.55], [6.25, 7.3, 9.17], [2.92, 5.62, 8.37], [9.45, 7.48, 9.26], [11.25, 8.45, 4.67], [5.47, 8.46, 1.87], [6.77, 9.95, 9.2], [5.5, 8.72, 7.13], [9.25, 6.66, 4.93], [2.11, 7.2, 10.44], [8.86, 4.47, 0.62], [10.58, 1.43, 3.42], [1.82, 4.52, 6.37], [5.84, 5.52, 0.43], [6.69, 10.41, 5.58], [10.29, 6.5, 2.47], [4.86, 11.3, 7.08], [4.63, 2.64, 7.43], [6.8, 1.69, 8.5]], "Si": [[9.69, 7.8, 1.7], [1.83, 5.88, 9.6], [0.54, 9.07, 3.26], [10.31, 6.56, 8.24], [1.76, 0.45, 7.12], [5.24, 10.01, 6.14], [0.38, 2.42, 2.98], [10.05, 7.95, 5.57], [2.86, 5.81, 6.69], [9.19, 3.94, 7.08], [8.32, 1.46, 7.93], [10.15, 8.63, 10.22], [1.7, 0.81, 0.8], [7.89, 10.75, 10.04], [0.6, 4.16, 5.39], [9.98, 5.7, 3.86], [5.69, 2.88, 8.7], [7.82, 9.74, 4.69], [5.72, 8.75, 8.76], [5.33, 5.21, 1.94], [4.46, 1.4, 6.33], [6.69, 7.74, 2.57], [9.34, 3.7, 1.94]], "Sr": [[6.91, 2.8, 0.3], [3.59, 7.44, 4.12], [7.74, 5.85, 10.33], [0.02, 0.42, 9.57], [2.31, 2.95, 8.63], [7.48, 2.14, 4.44], [10.57, 0.07, 5.36], [2.08, 8.84, 8.12], [3.23, 0.13, 3.61], [6.41, 5.84, 6.91], [4.4, 7.46, 11.27], [3.39, 3.34, 0.7], [9.4, 0.08, 1.7], [4.24, 0.08, 10.19], [1.23, 6.11, 1.32]]}}, "density": {"method": "The volume that VASP's r²SCAN+rVV10 gave after the learned potential's quench.", "known_error": "It was 4% from the measured density (root mean square) in 45 oxide glasses and dense films.", "g_per_cm3": 3.36}, "thermal_conductivity": {"method": "Calculated by the harmonic theory of Allen and Feldman, in r²SCAN+rVV10 without spin, by our plane-wave PAW DFT code. That relaxed the cell's atoms again at its volume, to 0.003 eV/Å, and found its force constants by perturbation theory, at 500 eV and Γ. They were interpolated to 4×4×4 wavevectors, with the long-ranged forces of the Born charges. A mode's diffusivity sums its couplings to the others by the heat flux, and we gave that sum's delta function a Gaussian's standard deviation of 1.3 meV, which is four spacings of the lower half of the modes. The modes have Bose–Einstein statistics, and the structure is frozen at every temperature. Anharmonicity, the long free paths of sound waves, any electrons' heat and a film's interfaces are left out.", "known_error": "It usually reads low, and it failed its check on films. For about 55 bulk oxide glasses at room temperature, it gave a median 0.8 of the measured value, and 0.65 to 1.1 for eight in ten. About a quarter of those were measured as diffusivities, which we multiplied by our own heat capacities. For 19 oxide and nitride films the median was 0.8 too, but that range was 0.5 to 1.6, and it predicted the changes between one laboratory's films no better than assuming none. In–Zn and In–Ga–Zn oxides read 0.45 to 0.75, and no oxide of Hf or Zr could be checked. Other temperatures are nearly unchecked, and the cold values can be much lower still, as Si₃N₄'s was at 100 K.", "at_300_k_w_per_m_k": 0.607, "along_x_y_and_z_at_300_k_w_per_m_k": [0.565, 0.573, 0.682], "by_temperature_w_per_m_k": {"100 K": 0.366, "150 K": 0.465, "200 K": 0.529, "250 K": 0.574, "300 K": 0.607, "400 K": 0.652, "500 K": 0.681, "600 K": 0.699}}, "dielectric_response": {"method": "Perturbation theory in r²SCAN+rVV10 by our DFT code, on a shifted 2×2×2 mesh, with the ions' part from the harmonic modes at Γ. One soft mode can dominate that part in a cell.", "known_error": "These weren't themselves checked against measurements. In 356 oxide cells both constants were a median 2% above those of a method in VASP, whose static constant erred by about 25% against measured oxides. That one was 1.6 to 1.8 times too high for five of nine films with much La or Zr, and only 0.4 to 0.6 of the four highest measured constants, those of Nb₂O₅, SrTa₂O₆, LaLuO₃ and a bismuth borate.", "electronic_dielectric_constant": 2.59, "static_dielectric_constant": 7.67, "mean_born_charges_e": {"O": -1.75, "Si": 3.07, "Sr": 2.41}}, "run_times": ["r²SCAN+rVV10 relaxation, perturbation theory with a field and Allen–Feldman sums in our DFT code (99 atoms): 433 s on 16 vCPUs (AMD EPYC)."]}